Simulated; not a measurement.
{"formula": "YScAu2", "space_group": "P4/mmm", "property": "Bader charges", "method": {"name": "r²SCAN, with Bader's analysis of the density", "program": "our DFT code", "known_error": "In our tests on over 100 crystals, our DFT code's and VASP's mean charges of an element differed by 0.01 e in the median, and by about 0.3 e at most, in perchlorates, where our DFT code's match a calculation with all the electrons."}, "notes": ["A Bader charge is not an oxidation state: in a salt it's usually smaller, and in an alloy it also counts how the atoms share the space.", "Our own script averages the atoms' charges, and gives any maximum of the density on a bond between two like atoms of a non-metal or metalloid to those atoms.", "Electrons between the atoms, as in an electride, count as an atom's unless the density has a maximum there.", "The values leave out spin–orbit coupling."], "structure": {"cell": {"a": 3.463, "c": 7.049}, "sites": [["Y", "1a", 0, 0, 0], ["Sc", "1b", 0, 0, 0.5], ["Au", "2h", 0.5, 0.5, 0.2766]], "relaxed_in": "r²SCAN", "starting_structure": "a calculated one from the Alexandria database"}, "values": {"mean_charges_e": {"Y": 1.72, "Sc": 1.66, "Au": -1.69}, "mean_basin_volumes_Å3": {"Y": 15.7, "Sc": 11.0, "Au": 28.9}}, "ground_state": {"method": "r²SCAN", "program": "our DFT code", "energy_above_hull_meV_per_atom": 28, "magnetic_order": "none"}, "run_times": {"this_property": ["Our DFT code, r²SCAN single point with Bader charges (4 atoms, 2,560 k-points): 17 s on 4 vCPUs (AMD EPYC)."]}}